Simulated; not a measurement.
{"material": "amorphous Ge₃₀S₄₀Se₃₀", "family": "infrared chalcogenide glasses", "design": {"base": "Se", "second": "Ge", "second_percent": 30, "third": "S", "third_percent": 40, "fourth": null, "fourth_percent": 0}, "nominal_atomic_percent": {"Ge": 30.0, "S": 40.0, "Se": 30.0}, "method": "One cell of this glass, which learned potentials quenched from the melt and DFT then relaxed. One cell's values scatter about the glass's. The melts were cooled under a load, which was chosen to bring six trial glasses near their measured densities. So fast a quench leaves more disorder than a real glass has, and the composition may really crystallise or unmix. VASP then calculated the cells in r²SCAN+rVV10 at one k-point, without spin. A cell counts as relaxed if no force is over 0.15 eV/Å. A learned potential proposes how the ions follow a strain or a field, and directions in which it slides are pinned. That can leave one cell's modulus a fifth too high. The moduli are Voigt's averages, an upper bound. Neighbours are counted within 0.4 Å of the sum of their covalent radii but not across four-membered rings, and their means are over the atoms. The mean bond length averages each kind of bond's median. The formation energy is from the elements' crystals and molecules, whose runs had their own cutoff and k-meshes, with no correction. The electrons' responses are plain r²SCAN's. The spectrum is of independent electrons on a finer mesh, with the empty bands raised by HSE06's shift. Tauc's line is fitted where α is 100,000 to 400,000 per cm. The index is at 1550 nm, from that spectrum alone. The index leaves out the defects' absorption, below the Tauc gap or under 0.25 eV in r²SCAN. A nearly gapless cell's index can be a fifth from the others'.", "check_against_measurements": {"summary": "Against measurements on chalcogenide films and glasses, this method's mean error, and its root-mean-square error in a change, were: density 3% low and 4% (32 cases, and 1 with no value); Young's modulus 14% low and 20% (32 cases); index 7% high and 11% (18 cases); dielectric constant κ 4% high and 24% (8 cases, and 2 with no value); Tauc gap 22% low and 29% (27 cases). Over amorphous materials of all sorts, they were 1% high and 2% for 50 bond lengths, and 1% high and 13% for 53 coordination numbers. Between like materials the Tauc gap did no better than predicting no change. There were too few cases to judge dielectric constant κ. No formation energy or thermal conductivity was compared.", "properties": {"density": {"bar": "met", "least_change_taken_as_resolved": "10%"}, "Young's modulus": {"bar": "missed, with an error in a change of 20%, against a bar of 13% and 44% for predicting no change", "least_change_taken_as_resolved": "22%"}, "refractive index": {"bar": "missed, with an error in a change of 11%, against a bar of 3.5% and 22% for predicting no change", "least_change_taken_as_resolved": "13%"}, "mean bond length": {"bar": "missed, with an error in a change of 2.7% among films, against a bar of 2% and 22% for predicting no change", "least_change_taken_as_resolved": "4%"}, "mean coordination number": {"bar": "missed, with an error in a change of 13% (15% among films), against a bar of 10% and 69% for predicting no change", "least_change_taken_as_resolved": "17%"}}, "failed": {"Tauc gap, between like materials": "an error in a change of 29%, against a bar of 9% and 24% for predicting no change"}}, "atoms_in_the_cell": {"Ge": 30, "S": 40, "Se": 30}, "density_g_per_cm3": 3.26, "youngs_modulus_gpa": 14.289, "mean_coordination": 2.6, "mean_bond_length_angstrom": 2.29, "formation_energy_ev_per_atom": -0.226, "static_dielectric_constant": 6.476, "refractive_index": 2.188, "tauc_gap_ev": 2.005, "bulk_modulus_gpa": 9.833, "shear_modulus_gpa": 5.68, "electronic_dielectric_constant": 4.795, "hse06_gap_between_levels_at_gamma_ev": 2.398, "failures": [], "structure_from_the_learned_potential": {"cubic_cell_side_angstrom": 14.238, "positions_angstrom": {"Ge": [[14.144, 2.403, 11.426], [5.365, 9.262, 6.916], [12.674, 5.737, 2.621], [10.372, 5.291, 9.81], [7.418, 7.392, 8.761], [7.043, 0.865, 12.451], [2.362, 3.811, 12.883], [8.469, 12.754, 3.356], [6.176, 1.888, 0.781], [9.246, 2.616, 10.86], [9.742, 12.744, 6.384], [14.122, 7.837, 5.2], [1.704, 3.305, 8.286], [11.97, 9.68, 12.042], [0.117, 4.45, 5.36], [5.493, 4.475, 4.789], [2.477, 13.211, 5.178], [3.143, 10.189, 12.495], [13.556, 6.098, 8.219], [5.318, 4.239, 8.114], [0.474, 11.229, 10.726], [1.24, 13.646, 2.661], [8.926, 8.477, 13.396], [8.687, 10.667, 1.268], [4.51, 5.085, 0.211], [2.738, 9.951, 5.849], [11.921, 11.739, 8.832], [5.254, 8.234, 13.178], [14.155, 11.759, 14.008], [3.878, 1.659, 3.446]], "S": [[13.736, 13.282, 1.354], [2.894, 12.235, 3.182], [10.833, 11.059, 10.678], [14.131, 11.74, 8.666], [6.752, 6.001, 3.705], [4.276, 4.698, 12.237], [13.505, 3.799, 3.424], [1.444, 2.843, 6.108], [1.388, 6.233, 5.032], [9.529, 13.864, 8.301], [13.986, 12.834, 12.073], [12.62, 4.759, 6.731], [4.355, 5.351, 6.488], [12.47, 6.004, 10.134], [13.374, 4.688, 13.845], [1.895, 1.748, 12.264], [8.201, 1.321, 0.081], [12.262, 7.433, 4.019], [6.986, 7.785, 6.638], [6.973, 11.974, 1.911], [9.624, 7.062, 8.694], [11.575, 13.933, 8.534], [2.224, 1.288, 1.979], [0.399, 13.89, 4.71], [8.09, 13.51, 11.383], [3.791, 3.885, 3.499], [7.22, 3.375, 7.331], [2.656, 11.915, 6.929], [9.155, 0.631, 3.664], [6.379, 4.102, 0.85], [7.019, 2.522, 10.971], [10.8, 7.775, 12.373], [5.89, 0.981, 2.778], [2.685, 11.332, 10.659], [3.399, 8.036, 11.929], [6.698, 2.705, 5.457], [8.576, 5.758, 4.588], [2.536, 4.235, 0.8], [13.987, 9.152, 11.213], [4.757, 9.899, 4.866]], "Se": [[12.351, 1.859, 12.65], [10.965, 10.771, 6.894], [0.402, 4.953, 12.022], [3.837, 2.622, 9.1], [12.258, 10.384, 0.038], [9.724, 4.675, 11.985], [13.855, 6.595, 0.748], [4.002, 0.698, 5.607], [10.384, 11.598, 2.598], [4.876, 0.749, 13.381], [13.582, 8.332, 7.458], [10.057, 0.475, 11.636], [1.892, 10.57, 0.246], [6.297, 10.91, 8.349], [7.675, 12.128, 5.485], [10.589, 5.101, 1.677], [10.232, 3.177, 8.772], [8.722, 10.805, 13.137], [3.206, 8.531, 7.667], [0.95, 9.738, 4.298], [4.73, 7.29, 1.044], [9.59, 4.101, 3.544], [6.105, 5.694, 9.806], [5.351, 10.596, 13.247], [1.552, 5.577, 8.92], [10.915, 14.183, 4.805], [8.74, 8.304, 1.51], [14.122, 2.029, 9.114], [6.824, 9.349, 10.039], [7.228, 7.154, 12.344]]}}, "structure_relaxed_by_dft": {"cubic_cell_side_angstrom": 14.373, "positions_angstrom": {"Ge": [[14.295, 2.492, 11.566], [5.448, 9.37, 6.977], [12.821, 5.775, 2.677], [10.475, 5.379, 9.894], [7.484, 7.459, 8.832], [7.148, 0.914, 12.574], [2.425, 3.897, 12.99], [8.523, 12.876, 3.379], [6.252, 1.887, 0.802], [9.345, 2.692, 10.963], [9.831, 12.86, 6.445], [14.303, 7.887, 5.263], [1.718, 3.4, 8.375], [12.035, 9.787, 12.153], [0.134, 4.497, 5.443], [5.535, 4.474, 4.807], [2.492, 13.317, 5.21], [3.112, 10.174, 12.619], [13.692, 6.176, 8.3], [5.369, 4.304, 8.159], [0.429, 11.285, 10.836], [1.293, 13.738, 2.66], [8.959, 8.602, 13.497], [8.722, 10.837, 1.221], [4.573, 5.094, 0.241], [2.792, 10.051, 5.915], [12.011, 11.866, 8.939], [5.29, 8.253, 13.312], [14.279, 11.843, 14.122], [3.926, 1.641, 3.458]], "S": [[13.892, 13.314, 1.394], [2.933, 12.318, 3.218], [10.909, 11.174, 10.786], [14.229, 11.831, 8.77], [6.823, 6.023, 3.762], [4.397, 4.728, 12.397], [13.645, 3.839, 3.505], [1.457, 2.883, 6.2], [1.43, 6.272, 5.104], [9.61, 14.008, 8.364], [14.124, 12.927, 12.183], [12.76, 4.838, 6.797], [4.407, 5.387, 6.503], [12.585, 6.093, 10.212], [13.554, 4.739, 13.988], [1.931, 1.835, 12.358], [8.292, 1.354, 0.096], [12.446, 7.503, 4.056], [7.047, 7.845, 6.698], [7.001, 12.097, 1.925], [9.71, 7.162, 8.789], [11.641, 14.067, 8.673], [2.283, 1.252, 1.968], [0.428, 14.03, 4.701], [8.247, 13.724, 11.503], [3.814, 3.872, 3.518], [7.249, 3.389, 7.371], [2.64, 12.029, 6.979], [9.199, 0.624, 3.781], [6.432, 4.109, 0.926], [7.119, 2.6, 11.097], [10.858, 7.885, 12.507], [5.948, 0.965, 2.799], [2.649, 11.279, 10.75], [3.401, 8.004, 12.102], [6.712, 2.7, 5.51], [8.637, 5.719, 4.649], [2.567, 4.268, 0.789], [14.043, 9.223, 11.314], [4.819, 10.043, 4.929]], "Se": [[12.509, 1.921, 12.786], [11.095, 10.91, 6.974], [0.453, 5.074, 12.185], [3.855, 2.738, 9.192], [12.356, 10.499, 0.012], [9.859, 4.748, 12.082], [13.952, 6.654, 0.779], [4.035, 0.657, 5.619], [10.445, 11.783, 2.533], [4.95, 0.823, 13.498], [13.753, 8.41, 7.515], [10.186, 0.592, 11.811], [1.883, 10.661, 0.236], [6.444, 10.986, 8.404], [7.791, 12.152, 5.521], [10.723, 5.16, 1.736], [10.307, 3.268, 8.856], [8.722, 10.922, 13.21], [3.289, 8.624, 7.727], [1.007, 9.783, 4.363], [4.818, 7.309, 1.062], [9.672, 4.111, 3.558], [6.158, 5.762, 9.851], [5.308, 10.627, 13.373], [1.569, 5.682, 8.963], [10.993, 14.245, 4.823], [8.787, 8.463, 1.483], [14.266, 2.148, 9.24], [6.801, 9.387, 10.117], [7.287, 7.22, 12.451]]}}, "run_times": ["melt and quench on a learned NEP in LAMMPS, and an anneal on PET-MAD-S 1.6, 6 runs (100 atoms): 1,277 to 2,229 s each on 4 vCPUs (AMD EPYC).", "r²SCAN+rVV10 relaxation in VASP, 6 runs (100 atoms): 348 to 1,333 s each on 16 vCPUs (AMD EPYC).", "r²SCAN response to a field in VASP, 4 runs (100 atoms): 1,234 to 1,861 s each on 16 vCPUs (AMD EPYC, Intel Xeon).", "r²SCAN+rVV10 force constants in VASP, 4 runs (100 atoms): 435 to 1,024 s each on 16 vCPUs (AMD EPYC).", "r²SCAN+rVV10 elastic constants in VASP, 6 runs (100 atoms): 1,081 to 1,855 s each on 16 vCPUs (AMD EPYC, Intel Xeon).", "HSE06 levels in VASP, 4 runs (100 atoms): 150 to 246 s each on 16 vCPUs (AMD EPYC, Intel Xeon).", "r²SCAN optical spectrum in VASP, 4 runs (100 atoms): 543 to 1,214 s each on 16 vCPUs (AMD EPYC)."]}